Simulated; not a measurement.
{"title": "the first reaction of Cl₂ near the Ge–Ge back bond of (*Ge)₂(*GeCl)GeCl, on Ge(100)-(2×1), with one Cl on each dimer atom", "sort": "an etchant's first reaction at a bond", "process": "chemical etching, by neutral molecules or atoms in a vacuum, with no ions, light or solvent", "equation": "the surface + Cl₂(g) → Cl (held as an anion, with a Bader charge of -0.5, near the surface but with no covalent bond to it) + Cl (on the site's own Ge49 and its neighbour Ge52), with the surface's Ge49–Ge52 parted", "notation": "A star marks an atom that is bound to the rest of the solid, a dot a dangling bond, and (g) one molecule or atom in the gas.", "surface": "Ge(100)-(2×1), with one Cl on each dimer atom.", "molecules": ["Cl₂, chlorine"], "method": {"slab": "The slab was cut from the bulk crystal, with 7 atomic layers and an H-capped back. The lowest 2 layers and their H are held. For this record DFT relaxed all but the 32 held atoms of the slab's 80 (Ge₅₆H₁₆Cl₈), in a periodic cell of 11.31 by 11.31 Å at 90° (1.28 nm²) that is 27.5 Å high.", "dft": "Plane-wave PAW DFT, with a cutoff of 510 eV (around which the plane waves fade out), a 2×2 mesh of k-points shifted from Γ by 0.5 and 0.5 of a step, Gaussian smearing of 0.01 eV and a dipole correction. Each gas is one molecule in a box, at the same cutoff. Structures were converged on r²SCAN+rVV10's own forces, to 0.03 eV/Å unless a doubt says otherwise, by our optimiser, in which a learned potential only chooses the next point. Each energy is then a single point with a search for lower electronic states, magnetic ones included. The values in HSE06-D3(BJ), rev-vdW-DF2 and RPBE are such single points on r²SCAN+rVV10's structures, and not those methods' own minima or saddles. RPBE has no dispersion term, so can put a state that dispersion binds, as it does a large adsorbed molecule, far too high.", "search": "Paths were searched with the potential PET-MAD (PET-MAD-S 1.6, learned from r²SCAN without spin), with D3(BJ) added. From 5 choices of reacting atoms it relaxed 114 poses with the bonds half made, tried to climb from 19 of them to saddles, and drove the bonds from 10 other starts, and found 11 paths, repeats included. The choices were of these sorts: end on; side on. 5 of the lowest paths were then tried in DFT. The record gives one that runs downhill from the gas if there is one, and otherwise the lowest, preferring those without side reactions. Each saddle has a negative curvature in DFT, and was followed down on both sides. A lower path, or another reaction altogether, may exist. Any barrier between the gas and the path's start wasn't searched for in DFT. Beside those counts, a second search from 34 new starts, with another learned potential, offered DFT two further paths. Paths that begin after some other reaction were refused.", "clusters": "A value “on a cluster” is the slab's in HSE06-D3(BJ), plus the named method's less HSE06-D3(BJ)'s on H12Cl4Ge9, which is cut from each structure around the reacting atoms, with H on its 12 cut bonds. A gas is its own cluster. Those runs are the DFT code's, all-electron and scalar-relativistic, with the functionals in x2c-TZVPPall with added diffuse functions, and with no counterpoise correction. Whatever the cluster leaves out, such as most of a molecule's binding by dispersion, stays the hybrid's. As a test of the cut, the change from r²SCAN+rVV10 to HSE06-D3(BJ) in the reaction energy differs by 0.03 eV between cluster and slab, or 13% of that value.", "zero_point_terms": "They are harmonic, from the vibrations of 7 atoms at and around the reacting bonds, with all the others held.", "warnings": "The optimiser's points go through the program's interface for dynamics, which can warn of a trajectory's energy whenever the search jumps to an unrelated structure. A real change of electronic state at a given structure shows against its single point, and is then listed as a doubt."}, "known_errors": ["Where 17 saddles from the same search were set against experiments, mostly for small molecules on silicon and metals, r²SCAN+rVV10's energy from the gas was off by 0.38 eV on average (70% of their mean size), and too low in 16. Against seven measured activation energies of eliminations from silanes, halodisilanes and germanes in the gas, r²SCAN+rVV10 with zero-point terms was off by 0.18 eV on average (8%), and missed our mark on the changes between like reactions (0.28 eV off, or about 100% of their mean size). On those molecules ωB97M-V (7%) and CCSD(T) (5%) met our marks. The highest step of one atom's removal didn't predict the measured activation energies of eight whole etches of Si and SiO₂, and missed our mark. Three of those, all by halogens or their atoms, had a stage for which no path to a stable product was found, and the other five were off by 0.8 eV on average (about 80%).", "In a random 44 steps with a whole barrier, a harder search from another seed moved that by a mean 0.04 eV (3%), and lowered no highest saddle by over 0.05 eV, but in two it found only a barrier 0.3 or 0.5 eV (5 or 48%) higher. Of eight with a partial or stray path, it lowered one by 1.05 eV (75% of those barriers' mean). Of 11 with no barrier, it gave a saddle in one. ", "Energies are electronic ones, extrapolated to no smearing, with no zero-point, thermal or entropy terms and no spin–orbit coupling. They hold for this slab and coverage, and the slab's size wasn't varied for this case.", "Only this bond was searched, so the etchant may react more easily at another. "], "doubts": ["Some of these results are doubtful; see the notes after them."], "reacting_bonds": {"mechanism_searched": "A search for the cleavage of just this bond found no path from the whole etchant and surface. So this one asked only for one Cl–Cl bond's parting beside it, and the equation tells what followed. A further try then did find a path for that cleavage, which has a record of its own.", "how_the_search_began": "end on", "bonds_to_break": ["Cl81–Cl82"], "pairs_that_the_search_drew_together": ["Ge49–Cl81"]}, "outcome": "One saddle was found on the path.", "values": [{"quantity": "barrier, for a part of the step", "definition": "The energy of the saddle less that of the path's start.", "eV": {"r²SCAN+rVV10": 0.41, "HSE06-D3(BJ)": 0.57, "rev-vdW-DF2": 0.31, "RPBE": 0.84, "ωB97M-V on a cluster": 0.8}, "agreement": "The slab's 3 methods with dispersion span 0.26 eV, or 63% of r²SCAN+rVV10's value.", "zero_point_term_to_add_eV": {"r²SCAN+rVV10": -0.01}}, {"quantity": "saddle's energy from the gas, for a part of the step", "definition": "The energy of the saddle less that of the reactants apart. It's negative where the saddle lies below the gas's level.", "eV": {"r²SCAN+rVV10": 0.22, "HSE06-D3(BJ)": 0.37, "rev-vdW-DF2": 0.14, "RPBE": 0.97, "ωB97M-V on a cluster": 0.63}, "agreement": "The slab's 3 methods with dispersion agree on the sign, and span 0.23 eV, or 105% of r²SCAN+rVV10's value. RPBE, without dispersion, has the same sign as r²SCAN+rVV10.", "zero_point_term_to_add_eV": {"r²SCAN+rVV10": 0.01}}, {"quantity": "reverse barrier, for a part of the step", "definition": "The energy of the saddle less that of the path's end.", "eV": {"r²SCAN+rVV10": 0.42, "HSE06-D3(BJ)": 0.29, "rev-vdW-DF2": 0.33, "RPBE": 0.21, "ωB97M-V on a cluster": 0.25}, "agreement": "The slab's 3 methods with dispersion span 0.13 eV, or 31% of r²SCAN+rVV10's value.", "zero_point_term_to_add_eV": {"r²SCAN+rVV10": -0.01}}, {"quantity": "largest rise, for a part of the step", "definition": "Each method's own largest rise from one state to a later one, between the reactants and the products, among the states that it calculated. In r²SCAN+rVV10 it's from the path's start to the saddle.", "eV": {"r²SCAN+rVV10": 0.41, "HSE06-D3(BJ)": 0.57, "rev-vdW-DF2": 0.31, "RPBE": 0.97, "ωB97M-V on a cluster": 0.8}, "agreement": "The slab's 3 methods with dispersion span 0.26 eV, or 63% of r²SCAN+rVV10's value.", "zero_point_term_to_add_eV": {"r²SCAN+rVV10": -0.01}}, {"quantity": "adsorption energy", "definition": "The energy of the path's start less that of the reactants apart. It's negative where the gas binds, before it reacts. Only places near the reacting sites were searched.", "eV": {"r²SCAN+rVV10": -0.19, "HSE06-D3(BJ)": -0.2, "rev-vdW-DF2": -0.17, "RPBE": 0.13, "ωB97M-V on a cluster": -0.17}, "agreement": "The slab's 3 methods with dispersion agree on the sign, and span 0.03 eV, or 16% of r²SCAN+rVV10's value. RPBE, without dispersion, has the opposite sign to r²SCAN+rVV10.", "zero_point_term_to_add_eV": {"r²SCAN+rVV10": 0.01}}, {"quantity": "reaction energy", "definition": "The energy of the path's end less that of the reactants apart. It's negative where the step releases energy. The product is the minimum in which this path ends, and may not be the lowest.", "eV": {"r²SCAN+rVV10": -0.2, "HSE06-D3(BJ)": 0.08, "rev-vdW-DF2": -0.19, "RPBE": 0.76, "ωB97M-V on a cluster": 0.38}, "agreement": "The slab's 3 methods with dispersion disagree on the sign, and span 0.28 eV, or 140% of r²SCAN+rVV10's value. RPBE, without dispersion, has the opposite sign to r²SCAN+rVV10. ωB97M-V on a cluster has the opposite sign to r²SCAN+rVV10.", "zero_point_term_to_add_eV": {"r²SCAN+rVV10": 0.02}}], "notes": ["Where two minima follow each other on the path, the saddle between them wasn't located. They can differ in conformation or in bonding.", "No rate is given, since the barrier or the vibrations that were calculated don't support one."], "states": {"about": "All of these are r²SCAN+rVV10's, unless a key names another method. An atom's number is its place in the cell, and a bonded neighbour is any atom within about 1.3 times the sum of the covalent radii, which at a saddle can be a mere contact. Energies count from the surface before the step, with any arriving gas far away. An imaginary wavenumber is from DFT's curvature along a direction that the optimiser's model gave, so its size is a lower limit. Bader's charges are left out where their basins were doubtful, and on a slab with covalent bonds between like atoms, where their signs can mislead. Löwdin's are on another scale, and are too positive by the electrons that their orbitals miss, as their mean shows. A slab's gap and edges are those of the whole thin slab at its k-points, surface states and underside included, so they aren't the material's own. Those points omit Γ, so they can overstate even the slab's gap, and serve only to compare states. Where a molecule has no bound empty level, its LUMO is a state of its box. The dipole is the whole cell's, and is positive where its positive end is on top.", "in_order": [{"state": "the surface before the step", "is": "a minimum", "bonded_neighbours_Å": {"Ge49": "Cl73 2.15, Ge41 2.45, Ge42 2.45, Ge52 2.52"}, "loewdin_charges_e": {"Ge49": 0.32, "mean of all atoms": 0.03}, "gap_eV": {"r²SCAN+rVV10": 1.32, "HSE06-D3(BJ)": 1.74}, "band_edges_from_the_vacuum_eV": {"r²SCAN+rVV10": {"highest_filled": -6.41, "lowest_empty": -5.09}, "HSE06-D3(BJ)": {"highest_filled": -6.68, "lowest_empty": -4.93}}, "dipole_e_Å": -1.13}, {"state": "the arriving gas", "is": "a molecule of Cl₂", "lengths_Å": {"Cl81–Cl82": 1.99}, "bonded_neighbours_Å": {"Cl81": "Cl82 1.99", "Cl82": "Cl81 1.99"}, "loewdin_charges_e": {"Cl81": 0.05, "Cl82": 0.05, "mean of all atoms": 0.05}, "homo_lumo_gap_eV": {"r²SCAN+rVV10": 3.47, "HSE06-D3(BJ)": 4.75}}, {"state": "the path's start", "is": "a minimum", "energy_eV": -0.19, "lengths_Å": {"Cl81–Cl82": 2.0, "Ge49–Cl81": 4.49}, "bonded_neighbours_Å": {"Ge49": "Cl73 2.16, Ge42 2.45, Ge41 2.45, Ge52 2.53", "Cl81": "Cl82 2.00", "Cl82": "Cl81 2.00"}, "loewdin_charges_e": {"Ge49": 0.31, "Cl81": 0.04, "Cl82": 0.03, "mean of all atoms": 0.03}, "gap_eV": {"r²SCAN+rVV10": 1.32, "HSE06-D3(BJ)": 1.74}, "dipole_e_Å": -1.18}, {"state": "the saddle", "is": "a saddle", "energy_eV": 0.22, "lengths_Å": {"Cl81–Cl82": 2.1, "Ge49–Cl81": 2.79}, "imaginary_wavenumber_per_cm": 61, "bonded_neighbours_Å": {"Ge49": "Cl73 2.17, Ge41 2.46, Ge42 2.46, Ge52 2.79", "Cl81": "Cl82 2.10", "Cl82": "Cl81 2.10"}, "loewdin_charges_e": {"Ge49": 0.33, "Cl81": 0.05, "Cl82": -0.05, "mean of all atoms": 0.03}, "gap_eV": {"r²SCAN+rVV10": 1.17, "HSE06-D3(BJ)": 1.58}, "dipole_e_Å": -1.16}, {"state": "intermediate 1", "is": "a minimum", "energy_eV": -0.06, "lengths_Å": {"Cl81–Cl82": 2.47, "Ge49–Cl81": 2.38}, "other_bonds_since_the_reactants": "Ge52–Cl81 formed, and Ge49–Ge52 parted"}, {"state": "the path's end", "is": "a minimum", "energy_eV": -0.2, "lengths_Å": {"Cl81–Cl82": 2.52, "Ge49–Cl81": 2.41}, "bonded_neighbours_Å": {"Ge49": "Cl73 2.15, Cl81 2.41, Ge41 2.44, Ge42 2.44", "Cl81": "Ge52 2.32, Ge49 2.41", "Cl82": "none"}, "loewdin_charges_e": {"Ge49": 0.37, "Cl81": 0.11, "Cl82": -0.46, "mean of all atoms": 0.03}, "gap_eV": {"r²SCAN+rVV10": 1.15, "HSE06-D3(BJ)": 1.49}, "dipole_e_Å": -1.71, "other_bonds_since_the_reactants": "Ge52–Cl81 formed, and Ge49–Ge52 parted"}]}, "structures": {"about": "Positions in Å of the reacting groups and the atoms that hold them, with the vacuum along +z. The minima and saddles are r²SCAN+rVV10's. The slab is periodic in its plane, so two bonded atoms may be printed a cell apart.", "the path's start": "Ge41 4.30 4.18 14.02; Ge42 7.14 7.00 14.01; Ge49 6.19 5.12 15.26; Ge52 7.98 3.34 15.26; Cl73 5.68 5.70 17.29; Cl81 5.65 3.32 19.34; Cl82 5.51 1.75 20.57", "the saddle": "Ge41 4.30 4.16 14.03; Ge42 7.18 6.99 13.96; Ge49 6.10 5.24 15.32; Ge52 8.07 3.27 15.31; Cl73 5.22 6.52 16.83; Cl81 6.23 3.40 17.41; Cl82 5.62 2.79 19.32", "the path's end": "Ge41 4.28 4.15 13.96; Ge42 7.16 7.03 13.97; Ge49 5.93 5.38 15.27; Ge52 8.37 2.93 15.21; Cl73 4.83 6.49 16.74; Cl81 7.17 4.05 16.86; Cl82 8.05 2.96 18.95"}, "notes_on_the_results": {"doubts": ["Cl81–Cl82 parted between intermediate 1 and the path's end, where no saddle was located, so the saddles given are those of other parts of the step.", "By intermediate 1, Ge49–Ge52 parted too. The search didn't ask for that, and the energies include it."]}, "run_times": ["search for the step's paths with the learned potential PET-MAD and D3(BJ), 2 runs (82 atoms): 1,672 to 5,533 s each on 16 vCPUs (AMD EPYC).", "starts for a second search with the learned potential PET-MAD and D3(BJ), 2 runs (82 atoms): 196 to 274 s each on 8 vCPUs (AMD EPYC).", "searches for saddles and their ends with a learned potential, and not DFT, 2 runs (82 atoms): 58 to 243 s each on one shared H100.", "r²SCAN+rVV10 relaxation, with the learned potential PET-MAD choosing the steps, 10 runs (80 to 82 atoms): 51 to 149 s each on 16 vCPUs (AMD EPYC, Intel Xeon).", "r²SCAN+rVV10 single point, with a search for lower electronic states, 20 runs (80 to 82 atoms): 99 to 997 s each on 16 vCPUs (AMD EPYC, Intel Xeon).", "r²SCAN+rVV10 relaxation of a molecule in the DFT code, with the learned potential PET-MAD choosing the steps (2 atoms): 10 s on 8 vCPUs (AMD EPYC).", "r²SCAN+rVV10 single point of a molecule in the DFT code, with a search for lower electronic states (2 atoms): 13 s on 8 vCPUs (AMD EPYC).", "r²SCAN+rVV10 search for saddles and their ends in the DFT code, with the learned potential PET-MAD choosing the steps, 2 runs (82 atoms): 2,248 to 5,814 s each on 16 vCPUs (AMD EPYC).", "search for the lowest product with the learned potential PET-MAD and D3(BJ) (82 atoms): 161 s on 16 vCPUs (AMD EPYC).", "rev-vdW-DF2 single point of a molecule in the DFT code, with a search for lower electronic states (2 atoms): 9 s on 8 vCPUs (AMD EPYC).", "RPBE single point of a molecule in the DFT code, with a search for lower electronic states (2 atoms): 5 s on 8 vCPUs (AMD EPYC).", "HSE06-D3(BJ) single point of a molecule in the DFT code, with a search for lower electronic states (2 atoms): 9 s on 8 vCPUs (AMD EPYC).", "ωB97M-V single point of a molecule in the DFT code, with a search for lower electronic states (2 atoms): 19 s on 8 vCPUs (AMD EPYC).", "rev-vdW-DF2 single point, with a search for lower electronic states, 3 runs (80 to 82 atoms): 101 to 163 s each on 16 vCPUs (AMD EPYC).", "RPBE single point, with a search for lower electronic states, 3 runs (80 to 82 atoms): 59 to 120 s each on 16 vCPUs (AMD EPYC, Intel Xeon).", "HSE06-D3(BJ) single point, with a search for lower electronic states, 3 runs (80 to 82 atoms): 20 to 24 s each on one H200.", "ωB97M-V single point, with a search for lower electronic states, 2 runs (80 to 82 atoms): 59 s each on one H100.", "r²SCAN+rVV10 force constants by finite differences in the DFT code, 11 runs (80 to 82 atoms): 370 to 2,103 s each on 16 vCPUs (AMD EPYC).", "r²SCAN+rVV10 force constants by finite differences in the DFT code (2 atoms): 23 s on 8 vCPUs (AMD EPYC).", "ωB97M-V single point, with a search for lower electronic states (82 atoms): 59 s on one H200.", "single points on a second search's paths with the learned potential PET-MAD and D3(BJ) (82 atoms): 48 s on 4 vCPUs (AMD EPYC).", "rev-vdW-DF2 single points on 3 structures in the DFT code, with a search for lower electronic states, 2 runs (82 atoms): 540 to 562 s each on 16 vCPUs (AMD EPYC).", "RPBE single points on 3 structures in the DFT code, with a search for lower electronic states, 2 runs (82 atoms): 270 to 1,050 s each on 16 vCPUs (AMD EPYC, Intel Xeon).", "HSE06-D3(BJ) single points on 3 structures in the DFT code, with a search for lower electronic states (82 atoms): 57 s on one H200.", "single points of a molecule or a capped cluster in HSE06-D3(BJ), ωB97M-V, r²SCAN+rVV10, in a triple-zeta basis, in the DFT code, 7 runs (23 to 27 atoms): 15 to 73 s each on 16 vCPUs (AMD EPYC, Intel Xeon).", "single points of a molecule or a capped cluster in HSE06-D3(BJ), ωB97M-V, r²SCAN+rVV10, in a triple-zeta basis, in the DFT code (2 atoms): 3 s on 8 vCPUs (AMD EPYC).", "search for open lines to the bond with the learned potential PET-MAD and D3(BJ) (82 atoms): 305 s on 16 vCPUs (Intel Xeon).", "r²SCAN+rVV10 search for a direct attack in the DFT code, with the learned potential PET-MAD choosing the steps, 3 runs (82 atoms): 1,116 to 6,381 s each on 16 vCPUs (Intel Xeon).", "first guesses at the step's saddles with the learned potential PET-MAD and D3(BJ) (82 atoms): 184 s on 16 vCPUs (Intel Xeon).", "relaxations with a learned potential, and not DFT (82 atoms): 46 s on one shared H100.", "checks of the proposed structures with the learned potential PET-MAD and D3(BJ) (82 atoms): 17 s on 8 vCPUs (AMD EPYC).", "search for an intact product with the learned potential PET-MAD and D3(BJ) (82 atoms): 425 s on 16 vCPUs (AMD EPYC).", "HSE06-D3(BJ) single points on 3 structures in the DFT code, with a search for lower electronic states (82 atoms): 80 s on one H100."]}